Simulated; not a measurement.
{"material": "Hf0.5Zr0.5O2 with La on 6.25% of the cation sites and compensating vacancies on 1.56% of the O sites, as a (001) film at 0% biaxial strain", "series": ["Hf0.5Zr0.5O2 with 2 X on cation sites and 1 anion vacancy, in a cell of 32 formula units, as a (001) film at 0% strain: the element X changes", "Fluorite oxides with 2 La on cation sites and 1 anion vacancy, in a cell of 32 formula units, as a (001) film at 0% strain: the host changes", "Hf0.5Zr0.5O2 with 2n La on cation sites and n anion vacancies, in a cell of 32 formula units, as a (001) film at 0% strain: the number n changes", "Hf0.5Zr0.5O2 with 2 La on cation sites and 1 anion vacancy, in a cell of 32 formula units, as a (001) film: the strain changes"], "method": "Plane-wave PAW DFT in our DFT code, with static nuclei, in a neutral periodic cell of 32 formula units, Hf15Zr15La2O63. Structures were searched with the learned potential PET-MAD, which also proposed the steps, and relaxed on r²SCAN+rVV10's forces at the k-point (¼, ¼, ¼). Values in r²SCAN, PBEsol and LDA are each relaxed again in that functional, on its own lattice, and HSE06's are single points on the r²SCAN+rVV10 structures. Energies, gaps and charges are taken on four k-points that include Γ, after a search for lower electronic states, which also tries spin in the main method, and in the others if the gap is narrow. A gap is between the last filled and the first empty level there, a defect's included. The smooth cutoff is centred at 570 eV, or 510 eV in HSE06. The film is a bulk cell with no surfaces, whose plane is held at this strain from the same composition's stress-free polar phase (positive is tensile). It can stretch and shear out of that plane. The polar phase's long axis is a, its polar and spacer layers alternate along b, and its polar axis is c. Space groups are those of the pure oxides. The starting state was tested for a plateau by relaxing its atoms further, towards 0.001 eV/Å, and then its cell if they moved, and any fall of over 0.5 meV per formula unit was kept. The reversed states and any minimum on a route weren't tested so. The cations are in one fixed quasi-random arrangement. Coordinations are Hoppe's effective ones, with their weighted bond lengths. The dopants' and vacancies' sites aren't searched again in the reversed state, so it can differ in energy. Uniform reversal is a climbing elastic band on which the rows of anions along c are held in step, as is the ions' net shift along a and b. The atoms are otherwise free. A barrier is its top over the starting state. That top wasn't tested for a second unstable direction, so a lower way may lie beside it. The polarisation is half the charge that a reversal moves along c, by Berry phases. Those phases, and the images' and the reversed state's energies, are at (¼, ¼, ¼). The steepest slope is the field along c at which the band's own path would run downhill throughout. Nothing is relaxed in a field, so it only estimates the intrinsic coercive field. Real films switch by nuclei and moving walls, at lower fields. The free path holds no atoms, and its barrier depends on the cell's size. It was searched with PET-MAD, on which its way between the saddles rests. The other methods have only the saddle that is highest in the main one.", "known_errors": ["The checks against measurements give mean differences, for r²SCAN+rVV10 unless another method is named. Our marks were set beforehand. A value's is in brackets, and changes between compositions or stresses have to be within 50% of their size, with 80% going the right way.", "The polarisation by the tetragonal route, against spontaneous ones inferred from Y-doped HfO2 films: 12% off on 3 values (mark 20%). This met our marks.", "That polarisation, against √3 times the remanent one of (111) HfO2 films with Ce, Y or Zr: 2.1 times as large on 5 values (mark 20%); the changes are 46% off; 2 of 2 go the right way. This missed our marks. A remanent value counts only the part of a film that is polar and switches.", "The steepest slope of a uniform reversal's energy against its polarisation, on the route where it's least, against the coercive fields along c of (111) HfO2 films with Ce, Y or Zr: 7.7 times as large on 5 values (mark 50%). This missed our marks. Films switch by nuclei and moving walls.", "Barriers have no measured values. Other dopants weren't checked, nor the effects of vacancies or strain.", "VASP's r²SCAN+rVV10 differs by 4% on 22 barriers (of 74 meV per formula unit on average).", "In undoped crystals, on 24 barriers (of 106 meV per formula unit on average), the differences from the RPA are 5% for r²SCAN+rVV10, 7% for r²SCAN, 5% for PBEsol, 9% for LDA and 12% for HSE06.", "The free path is searched twice, the second time harder, and the lower sound one is kept. ", "Our DFT code warns that the Berry phases' mesh is coarse, but 2×2×4 k-points changed 15 polarisations by 0.3% at most.", "Another quasi-random arrangement of the dopants changed 48 uniform barriers by 11% on average, and 37 meV per formula unit at most."], "doubts": ["Some of these results are doubtful; see the notes after them."], "starting_state": {"r²SCAN+rVV10": {"a_b_c_A": [5.281, 5.066, 5.109], "angles_deg": [89.7, 90.0, 90.0], "volume_per_cation_site_A3": 34.17, "by_element": {"La": {"coordination": 6.5, "bond_A": 2.393, "bader_charge_e": 2.14}, "Hf": {"coordination": 6.7, "bond_A": 2.133, "bader_charge_e": 2.73}, "Zr": {"coordination": 6.5, "bond_A": 2.141, "bader_charge_e": 2.68}, "O": {"coordination": 3.3, "bond_A": 2.141, "bader_charge_e": -1.36}}, "mean_anion_shifts_from_fluorite_A": {"tetragonal_along_a": 0.351, "polar_along_c": 0.277, "antipolar_along_c": 0.276}, "mean_stress_in_the_plane_GPa": 0.0}, "gap_eV": {"r²SCAN+rVV10": 3.94, "HSE06": 5.0}}, "uniform_reversal": {"by the tetragonal structure": {"motion": "The threefold oxygens go back through their fluorite sites, and the same layers end polar.", "barrier_meV_per_formula_unit": {"r²SCAN+rVV10": 56.8, "r²SCAN": 54.4, "PBEsol": 51.6, "LDA": 50.4, "HSE06": 51.1}, "polarisation_uC_per_cm2": {"r²SCAN+rVV10": 46.7, "r²SCAN": 44.9, "PBEsol": 47.1, "LDA": 48.1}, "steepest_slope_as_a_field_there_and_back_MV_per_cm": {"r²SCAN+rVV10": [10.5, 6.4], "r²SCAN": [9.8, 6.6], "PBEsol": [10.5, 7.8], "LDA": [9.7, 7.7]}, "reversed_state's_energy_meV_per_formula_unit": {"r²SCAN+rVV10": 42.7, "r²SCAN": 41.0, "PBEsol": 37.5, "LDA": 37.9}, "r²SCAN+rVV10": {"tetragonal_minimum": "a distorted one, in which only 38% of the Hf and Zr that could have eight bonds keep them", "anions'_mean_travel_against_the_cations_A": 0.516, "effective_charge_of_an_anion_over_that_travel_e": -1.96, "images": {"charge_switched_uC_per_cm2": [0.0, 7.2, 15.6, 24.9, 33.6, 41.8, 46.9, 52.1, 59.7, 71.2, 78.5, 86.3, 93.4], "energy_meV_per_formula_unit": [0.0, 9.4, 28.0, 42.4, 46.4, 40.6, 34.9, 42.2, 52.4, 56.7, 54.3, 46.8, 42.7], "largest_force_left_eV_per_A": 0.08}}, "top": {"r²SCAN+rVV10": {"a_b_c_A": [5.281, 5.066, 5.126], "angles_deg": [91.3, 89.1, 90.0], "volume_per_cation_site_A3": 34.27, "by_element": {"La": {"coordination": 7.1, "bond_A": 2.394, "bader_charge_e": 2.14}, "Hf": {"coordination": 6.2, "bond_A": 2.119, "bader_charge_e": 2.73}, "Zr": {"coordination": 6.4, "bond_A": 2.138, "bader_charge_e": 2.69}, "O": {"coordination": 3.2, "bond_A": 2.138, "bader_charge_e": -1.36}}, "mean_anion_shifts_from_fluorite_A": {"tetragonal_along_a": 0.304, "polar_along_c": -0.115, "antipolar_along_c": -0.102}, "mean_stress_in_the_plane_GPa": -0.9}, "gap_eV": {"r²SCAN+rVV10": 4.01, "HSE06": 5.1}}}, "with the layers changing roles": {"motion": "The spacer layers turn polar as the polar ones turn into spacers. Halfway is the Pbcn structure, or the tetragonal one where the antipolar shift vanishes.", "barrier_meV_per_formula_unit": {"r²SCAN+rVV10": 54.7, "LDA": 43.6, "HSE06": 49.4}, "polarisation_uC_per_cm2": {"r²SCAN+rVV10": 45.9, "r²SCAN": 43.3, "PBEsol": 42.3, "LDA": 42.6}, "steepest_slope_as_a_field_there_and_back_MV_per_cm": {"r²SCAN+rVV10": [11.4, 5.5], "LDA": [10.3, 5.3]}, "reversed_state's_energy_meV_per_formula_unit": {"r²SCAN+rVV10": 30.4, "r²SCAN": 27.1, "PBEsol": 26.0, "LDA": 29.0}, "no_field": "In r²SCAN and PBEsol the band takes another way, or is too irregular for one.", "antipolar_shift_near_halfway_A": {"r²SCAN+rVV10": 0.07, "r²SCAN": 0.07, "PBEsol": 0.16, "LDA": 0.05}, "r²SCAN+rVV10": {"anions'_mean_travel_against_the_cations_A": 0.507, "effective_charge_of_an_anion_over_that_travel_e": -1.96, "images": {"charge_switched_uC_per_cm2": [0.0, 6.8, 12.9, 19.6, 27.2, 35.9, 44.7, 46.2, 52.0, 64.3, 74.1, 83.8, 91.8], "energy_meV_per_formula_unit": [0.0, 7.1, 21.2, 36.3, 47.6, 53.4, 54.6, 54.2, 54.4, 53.1, 44.0, 34.1, 30.4], "largest_force_left_eV_per_A": 0.04}}, "top": {"r²SCAN+rVV10": {"a_b_c_A": [5.281, 5.066, 5.119], "angles_deg": [90.0, 91.6, 90.0], "volume_per_cation_site_A3": 34.22, "by_element": {"La": {"coordination": 7.1, "bond_A": 2.394, "bader_charge_e": 2.14}, "Hf": {"coordination": 6.2, "bond_A": 2.12, "bader_charge_e": 2.73}, "Zr": {"coordination": 6.2, "bond_A": 2.132, "bader_charge_e": 2.69}, "O": {"coordination": 3.1, "bond_A": 2.135, "bader_charge_e": -1.36}}, "mean_anion_shifts_from_fluorite_A": {"tetragonal_along_a": 0.295, "polar_along_c": 0.028, "antipolar_along_c": 0.077}, "mean_stress_in_the_plane_GPa": -0.9}, "gap_eV": {"r²SCAN+rVV10": 4.08, "HSE06": 5.17}}}, "across the cation planes": {"motion": "The threefold oxygens go on through a plane of cations, by the Pbcm structure. That moves charge the opposite way to the other two routes.", "barrier_meV_per_formula_unit": {"r²SCAN+rVV10": 139.2, "r²SCAN": 150.2, "PBEsol": 141.0, "LDA": 138.5, "HSE06": 167.2}, "polarisation_uC_per_cm2": {"r²SCAN+rVV10": 65.6, "r²SCAN": 67.0, "PBEsol": 65.9, "LDA": 65.7}, "steepest_slope_as_a_field_there_and_back_MV_per_cm": {"r²SCAN+rVV10": [16.6, 15.9], "r²SCAN": [17.1, 16.7], "PBEsol": [17.0, 16.4], "LDA": [17.4, 16.8]}, "reversed_state's_energy_meV_per_formula_unit": {"r²SCAN+rVV10": 5.5, "r²SCAN": 5.8, "PBEsol": 5.0, "LDA": 4.5}, "r²SCAN+rVV10": {"anions'_mean_travel_against_the_cations_A": 0.699, "effective_charge_of_an_anion_over_that_travel_e": -2.03, "images": {"charge_switched_uC_per_cm2": [0.0, 7.9, 18.1, 31.3, 47.9, 66.4, 84.3, 100.2, 113.5, 123.7, 131.2], "energy_meV_per_formula_unit": [0.0, 9.4, 43.4, 84.0, 122.6, 139.1, 123.9, 85.0, 40.7, 13.2, 5.5], "largest_force_left_eV_per_A": 0.04}}, "top": {"r²SCAN+rVV10": {"a_b_c_A": [5.281, 5.066, 5.015], "angles_deg": [90.3, 90.0, 90.0], "volume_per_cation_site_A3": 33.54, "by_element": {"La": {"coordination": 6.7, "bond_A": 2.418, "bader_charge_e": 2.13}, "Hf": {"coordination": 6.2, "bond_A": 2.115, "bader_charge_e": 2.71}, "Zr": {"coordination": 6.1, "bond_A": 2.133, "bader_charge_e": 2.67}, "O": {"coordination": 3.0, "bond_A": 2.12, "bader_charge_e": -1.35}}, "mean_anion_shifts_from_fluorite_A": {"tetragonal_along_a": 0.352, "polar_along_c": 0.62, "antipolar_along_c": 0.619}, "mean_stress_in_the_plane_GPa": 0.8}, "gap_eV": {"r²SCAN+rVV10": 4.01, "HSE06": 5.04}}}}, "easiest_uniform_route": {"r²SCAN+rVV10": "with the layers changing roles", "LDA": "with the layers changing roles", "HSE06": "with the layers changing roles or by the tetragonal structure (within 2 meV)"}, "lowest_free_path_found": {"search": "PET-MAD relaxed 14 paths, towards 3 reversed states. The one that was kept, by its r²SCAN+rVV10 top, began as the route with the layers changing roles, taken as a moving front. It has 1 high summit in PET-MAD, of which r²SCAN+rVV10 refined 1.", "barrier_meV_per_formula_unit": null}, "changes": {"from": "Hf0.5Zr0.5O2 with La on 6.25% of the cation sites and compensating vacancies on 1.56% of the O sites, stress-free", "the barrier to uniform reversal by the tetragonal structure, in meV per formula unit": {"r²SCAN+rVV10": -2.0, "r²SCAN": -0.6, "PBEsol": -0.5, "LDA": -0.2, "HSE06": -1.3, "methods_agree_on_the_sign": "too close to tell"}, "the barrier to uniform reversal with the layers changing roles, in meV per formula unit": {"r²SCAN+rVV10": 1.4, "LDA": -2.9, "HSE06": 0.9, "methods_agree_on_the_sign": "too close to tell among these, but there is no value in r²SCAN and PBEsol"}, "the barrier to uniform reversal across the cation planes, in meV per formula unit": {"r²SCAN+rVV10": 3.1, "r²SCAN": 3.6, "PBEsol": 3.9, "LDA": 4.1, "HSE06": 2.9, "methods_agree_on_the_sign": "yes"}, "the polarisation that reverses by the tetragonal structure, in μC/cm²": {"r²SCAN+rVV10": -0.5, "r²SCAN": -0.6, "PBEsol": -0.6, "LDA": -1.1, "methods_agree_on_the_sign": "yes"}, "the polarisation that reverses across the cation planes, in μC/cm²": {"r²SCAN+rVV10": 0.2, "r²SCAN": 0.3, "PBEsol": 0.2, "LDA": 0.3, "methods_agree_on_the_sign": "too close to tell"}}, "r²SCAN+rVV10_structure_at_the_top_with_the_layers_changing_roles": {"cell_A": [[10.562, 0.0, 0.0], [0.0, 10.132, 0.0], [-0.288, -0.006, 10.233]], "fractional_positions": {"La": "0.9957 0.9956 0.0202; 0.2571 0.4959 0.2598", "Hf": "0.0076 0.0028 0.5129; 0.9917 0.2558 0.7632; 0.0127 0.5038 0.5076; 0.9938 0.7435 0.2629; 0.2621 0.2472 0.5162; 0.2647 0.7484 0.5155; 0.5093 0.2484 0.2806; 0.4860 0.2653 0.7781; 0.5036 0.5249 0.0066; 0.5069 0.5105 0.5189; 0.5078 0.7597 0.2743; 0.7466 0.9862 0.7653; 0.7497 0.2441 0.0061; 0.7586 0.2368 0.5161; 0.7553 0.7434 0.0058", "Zr": "0.9933 0.2502 0.2717; 0.9985 0.5048 0.0083; 0.9983 0.7510 0.7561; 0.2456 0.0007 0.2774; 0.2426 0.9986 0.7651; 0.2356 0.2361 0.0030; 0.2386 0.5041 0.7724; 0.2549 0.7621 0.0265; 0.4963 0.0197 0.0235; 0.5082 0.0058 0.5262; 0.4892 0.7658 0.7752; 0.7443 0.0026 0.2624; 0.7380 0.5011 0.2641; 0.7430 0.4911 0.7635; 0.7634 0.7402 0.5106", "O": "0.1517 0.1274 0.1454; 0.1030 0.1271 0.3877; 0.1591 0.1304 0.6338; 0.1086 0.1356 0.8798; 0.0859 0.3703 0.1449; 0.1490 0.3756 0.4155; 0.0834 0.3932 0.6611; 0.1463 0.3846 0.9043; 0.1430 0.6251 0.1150; 0.1089 0.6338 0.3872; 0.1597 0.6323 0.6334; 0.0907 0.6184 0.8726; 0.1147 0.8633 0.1657; 0.1658 0.8902 0.4155; 0.0951 0.8856 0.6507; 0.1520 0.8703 0.8894; 0.3946 0.1749 0.1308; 0.3607 0.1300 0.3880; 0.4110 0.1339 0.6402; 0.3488 0.1309 0.8841; 0.4086 0.3720 0.4010; 0.3370 0.3762 0.6522; 0.3899 0.3847 0.9100; 0.4036 0.6478 0.1308; 0.3696 0.6377 0.3931; 0.4107 0.6320 0.6389; 0.3498 0.6366 0.8868; 0.3517 0.9016 0.1450; 0.4116 0.8795 0.4000; 0.3491 0.8782 0.6500; 0.3981 0.8863 0.9021; 0.6412 0.1446 0.1450; 0.6097 0.1171 0.3934; 0.6613 0.1169 0.6376; 0.5937 0.1408 0.8940; 0.5411 0.4073 0.1620; 0.6574 0.3651 0.3908; 0.5862 0.3762 0.6497; 0.6407 0.3881 0.9042; 0.6490 0.6370 0.1367; 0.6074 0.6215 0.3867; 0.6611 0.6149 0.6290; 0.6049 0.6398 0.8847; 0.5903 0.8991 0.1562; 0.6615 0.8679 0.3923; 0.5984 0.8738 0.6510; 0.6449 0.8889 0.9059; 0.8800 0.1355 0.1523; 0.8555 0.1123 0.3988; 0.9110 0.1230 0.6401; 0.8404 0.1202 0.8841; 0.8202 0.3783 0.1417; 0.9038 0.3672 0.4034; 0.8369 0.3611 0.6534; 0.8958 0.3603 0.9008; 0.8978 0.6263 0.1328; 0.8580 0.6166 0.3816; 0.9079 0.6213 0.6308; 0.8457 0.6082 0.8905; 0.8412 0.8660 0.1529; 0.9168 0.8612 0.4019; 0.8464 0.8715 0.6418; 0.8836 0.8522 0.8847"}}, "notes_on_the_results": {"doubts": ["In r²SCAN the band with the layers changing roles settled on another way than in r²SCAN+rVV10, so its top (53.0 meV per formula unit) isn't counted as this route's barrier.", "In PBEsol the band with the layers changing roles settled on another way than in r²SCAN+rVV10, so its top (46.8 meV per formula unit) isn't counted as this route's barrier.", "In r²SCAN+rVV10 the band with the layers changing roles turns sharply at its highest image, which thus wasn't climbing when the band ended. So that barrier is only that image's height, and may be no saddle's.", "The structure found as the free path's top lies no higher than an end of its path in r²SCAN+rVV10 (29.1 meV per formula unit), so no barrier is given.", "r²SCAN+rVV10 found no saddle near the free path's top, which was only relaxed across PET-MAD's path, and wasn't relaxed in other functionals.", "The free path's top lies at 1.34 eV a cell in PET-MAD and 0.93 in r²SCAN+rVV10, where an atom has moved 1.07 Å from the path. So the search is a poor guide here, and it wasn't tested that this saddle still joins the two states."]}, "run_times": ["tighter r²SCAN+rVV10 relaxations of the phases in our DFT code, 5 runs (95 atoms): 86 to 269 s each on 8 vCPUs (Intel Xeon).", "one route's r²SCAN+rVV10 relaxations and elastic bands in our DFT code, with starts and steps from PET-MAD, 4 runs (95 atoms): 630 to 1,062 s each on 8 vCPUs (AMD EPYC, Intel Xeon).", "a search for paths with PET-MAD, and its r²SCAN+rVV10 saddles in our DFT code, 2 runs (95 atoms): 1,441 to 2,209 s each on 16 vCPUs (AMD EPYC, Intel Xeon).", "r²SCAN+rVV10 single points in our DFT code, with a search for lower electronic states and Bader charges (95 atoms): 2,166 s on 8 vCPUs (Intel Xeon).", "the phases, bands and saddle relaxed again in r²SCAN, in our DFT code, with steps from PET-MAD (95 atoms): 5,074 s on 8 vCPUs (Intel Xeon).", "tighter r²SCAN relaxations of the phases in our DFT code (95 atoms): 412 s on 8 vCPUs (AMD EPYC).", "r²SCAN single points in our DFT code, with a search for lower electronic states (95 atoms): 628 s on 8 vCPUs (AMD EPYC).", "the phases, bands and saddle relaxed again in PBEsol, in our DFT code, with steps from PET-MAD (95 atoms): 3,042 s on 8 vCPUs (Intel Xeon).", "tighter PBEsol relaxations of the phases in our DFT code (95 atoms): 317 s on 8 vCPUs (Intel Xeon).", "PBEsol single points in our DFT code, with a search for lower electronic states (95 atoms): 155 s on 8 vCPUs (AMD EPYC).", "the phases, bands and saddle relaxed again in LDA, in our DFT code, with steps from PET-MAD (95 atoms): 1,854 s on 8 vCPUs (Intel Xeon).", "tighter LDA relaxations of the phases in our DFT code (95 atoms): 259 s on 8 vCPUs (Intel Xeon).", "LDA single points in our DFT code, with a search for lower electronic states (95 atoms): 265 s on 8 vCPUs (Intel Xeon).", "HSE06 single points in our DFT code, with a search for lower electronic states (95 atoms): 6,280 s on 16 vCPUs (Intel Xeon).", "r²SCAN+rVV10 single points in our DFT code, with a search for lower electronic states and Berry phases (95 atoms): 6,656 s on 8 vCPUs (Intel Xeon).", "r²SCAN single points in our DFT code, with a search for lower electronic states and Berry phases (95 atoms): 1,978 s on 8 vCPUs (AMD EPYC).", "PBEsol single points in our DFT code, with a search for lower electronic states and Berry phases (95 atoms): 1,043 s on 8 vCPUs (AMD EPYC).", "LDA single points in our DFT code, with a search for lower electronic states and Berry phases (95 atoms): 542 s on 8 vCPUs (AMD EPYC)."]}